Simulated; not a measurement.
{"step": "CH3N* → CH2N* + H*", "face": "TiSi(210)", "about": "Part of a network of reactions for the thermal atomic layer deposition of TiSi on itself. The slab was cut from the crystal at rev-vdW-DF2's lattice (a = 6.520, b = 3.632, c = 4.994 Å), and is 8.2 Å thick, with its lowest 56% of atoms held and Si outermost. In rev-vdW-DF2 it had the lowest surface energy of 38 endings of 9 low-index faces that aren't polar, each in its smallest cell, at chemical potentials midway between those of the film's equilibria with its two neighbouring solids. In rev-vdW-DF2's tests of this slab with Cl, CO and an adatom, a finer k-mesh than the energies' moved an energy of adsorption by up to 0.005 eV (0.3%), a wider cell (where the site was the same) by 0.006 eV (0.4%), and more held layers by 0.03 eV (1.6%), where the percentages are of those energies' mean size.", "method": "Plane-wave PAW DFT in our DFT code. rev-vdW-DF2 made the structures and vibrations, from starts that learned potentials proposed, and r²SCAN+rVV10, optB88-vdW and RPBE are single points on those structures. optB88-vdW is close kin to rev-vdW-DF2, so their agreement shows little, and RPBE has no dispersion, so it binds large fragments too weakly. A star marks what is adsorbed. Each fragment is alone in its cell on a clean face, where a film that grows is crowded and rough. Energies are electronic, with no zero-point energy unless they say so. The slab is Ti32Si32, with its lowest 36 atoms held, in a cell of 0.97 nm² by 25 Å, with a dipole correction. Its k-mesh is 2×2 shifted for structures and 3×3 shifted for energies, which are extrapolated from a Gaussian smearing of 0.2 eV. Each energy had a search for lower electronic states. rev-vdW-DF2's also tested for a magnet, and the other methods have spin only where it found one. Wavenumbers are with the slab held still, so by the reduced mass the stretch of a bond to one of its atoms is too low, by up to about half where that atom is much the lighter. Reactants and products are each at their lowest found, and apart, from runs that aren't among those timed here. Atoms count as bonded within 1.22 times the sum of their covalent radii plus 0.1 Å, and hollows of different stacking aren't told apart.", "search": "The learned potential PET-MAD began 18 scans and 40 guesses with the bonds half made, and refined the lowest, which it also tried at 24 other places. Another learned potential climbed from 32 copies of the lowest tops. DFT tried 3 of the lowest paths, and a lower one may exist. Moves between sites and conformers are taken to be faster than the step. One calculator jumped between all these structures, which is the likely cause of any warning on its trajectory's energy.", "known_errors": ["Against 15 barriers of small molecules on Ru, Rh, Ir and NiAl, derived from measurements (three are those of functionals that match molecular beams, one of them RPBE), the mean absolute error was 0.41 eV (46% of the mean size) in rev-vdW-DF2, 0.50 (55%) in r²SCAN+rVV10, 0.35 (39%) in optB88-vdW and 0.16 (18%) in RPBE. On average rev-vdW-DF2 put the 7 from the gas 0.56 eV (77%) too low, the 5 splittings on the surface 0.29 eV (31%) too low and the 3 recombinations 0.28 eV (22%) too high. In rev-vdW-DF2, 29 differences between them of over 0.2 eV (0.87 on average) were 58% off, and 86% had the right sign. So rev-vdW-DF2 missed our pass mark (0.2 eV and 25%, with differences under 50% off and 85% right in sign). RPBE met it. Trends between faces are barely tested. No measured case had a halogen, a precursor or a large ligand, or was on Mo or a silicide.", "A random 162 steps were searched again on PET-MAD alone, about three times as hard and from another seed. In rev-vdW-DF2 its top was over 0.1 eV lower (about 14% of a typical barrier) in 24, and that much higher in 11. Only 10 of the lower ones were converged saddles that lead to the products, and those were at most 0.5 eV lower.", "As a test of the program alone, VASP made r²SCAN+rVV10 single points on the same structures for 1099 steps of smaller fragments without spin. Its barriers differed from our DFT code's by a mean 0.004 eV (0.6% of their mean size), and by at most 0.03."], "outcome": "The top is a saddle that was converged on DFT's forces, with a negative curvature along its mode. DFT relaxations from its two sides gave the structures before and after it. Those could stop at 0.05 eV/Å, so either may be a shelf and no true minimum.", "top_above_the_reactants_eV": {"rev-vdW-DF2": 0.76, "r²SCAN+rVV10": 0.83, "optB88-vdW": 0.83, "RPBE": 0.91, "range": "0.15 eV, 18% of their mean size (0.07 eV without RPBE)"}, "reaction_energy_eV": {"rev-vdW-DF2": 0.53, "r²SCAN+rVV10": 0.58, "optB88-vdW": 0.56, "RPBE": 0.72, "range": "0.19 eV, 32% of their mean size (0.05 eV without RPBE)", "signs": "agree"}, "rates": {"about": "By transition-state theory, at kT/h over the highest in free energy of the top and the two sides, with no tunnelling, diffusion or count of equivalent paths. Where two fragments meet, a constant is per site, and is to be multiplied by both coverages. The adsorbate's atoms vibrate harmonically on a rigid slab, with imaginary modes and those under 50 cm⁻¹ raised to that, which understates the entropy of what is loosely bound.", "°C": [200, 300, 400], "forward": {"rev-vdW-DF2_zero_point_change_to_the_top_eV": -0.15, "rev-vdW-DF2_prefactor_over_the_top_at_300_°C_per_s": "1.8e+12", "log10_rate_constant_per_s": {"rev-vdW-DF2": [5.7, 6.9, 7.7], "r²SCAN+rVV10": [5.0, 6.3, 7.2], "optB88-vdW": [5.0, 6.3, 7.2], "RPBE": [4.2, 5.6, 6.7], "range": [1.5, 1.3, 1.0], "range_without_RPBE": [0.7, 0.6, 0.5]}}, "backward": {"rev-vdW-DF2_zero_point_change_to_the_top_eV": -0.01, "rev-vdW-DF2_prefactor_over_the_top_at_300_°C_per_s": "8.7e+12", "log10_rate_constant_per_s": {"rev-vdW-DF2": [10.5, 11.0, 11.3], "r²SCAN+rVV10": [10.4, 10.9, 11.2], "optB88-vdW": [10.2, 10.7, 11.1], "RPBE": [11.0, 11.4, 11.7], "range": [0.8, 0.7, 0.6], "range_without_RPBE": [0.3, 0.3, 0.2]}}}, "in_rev-vdW-DF2": {"apart": {"CH3N*": "N to 1 Si and 2 Ti", "CH2N*": "C to 1 Ti; N to 1 Si and 2 Ti", "H*": "H to 1 Si and 2 Ti"}, "along_the_path": {"before": {"eV_against_the_top_on_the_structures_mesh": -0.72, "parting_C1–H4_Å": 1.15, "bonded": "C to 1 Ti; N to 1 Si and 2 Ti"}, "top": {"eV_against_the_top_on_the_structures_mesh": 0.0, "parting_C1–H4_Å": 1.82, "bonded": "C to 1 Ti; H to 1 Ti; N to 1 Si and 2 Ti"}, "after": {"eV_against_the_top_on_the_structures_mesh": -0.13, "parting_C1–H4_Å": 2.39, "bonded": "C to 1 Ti; H to 1 Si and 1 Ti; N to 1 Si and 2 Ti"}}, "at_the_top": {"bonds_to_the_slab_Å": {"C1–Ti(s)": [2.26], "H4–Ti(s)": [1.8], "N5–Si(s)": [1.81], "N5–Ti(s)": [2.1, 2.14]}, "own_bonds_Å": {"C1–H2": 1.09, "C1–H3": 1.1, "C1–N5": 1.39}, "bader_charge_e": -1.53, "bader_charges_e": {"C1": 0.25, "H2": 0.05, "H3": 0.04, "H4": -0.25, "N5": -1.62}, "work_function_eV": {"clean": 4.59, "with_it": 4.32}, "d_band_centre_of_the_bonded_atoms_when_clean_eV": 1.05, "largest_move_of_a_slab_atom_Å": 0.19, "wavenumbers_cm-1": "824i 194 262 384 461 467 496 837 953 1135 1183 1428 1536 2980 3065", "structure_Å": "C1 0.00 0.00 1.73; H2 -0.13 -1.00 2.16; H3 -0.13 0.83 2.43; H4 -1.73 0.13 1.17; N5 1.00 0.12 0.77; Ti(s) -0.81 0.25 -0.37; Ti(s) 1.97 -0.97 -0.75; Si(s) 1.38 1.73 0.02"}}, "run_times": ["a search for a fragment's poses with the learned potential PET-MAD (69 atoms): 104 s on 16 vCPUs (AMD EPYC).", "a search for a step's saddles with the learned potential PET-MAD (69 atoms): 789 s on 16 vCPUs (Intel Xeon).", "rev-vdW-DF2 search for a saddle and its ends in our DFT code, with the learned potential PET-MAD choosing the steps (69 atoms): 800 s on 16 vCPUs (Intel Xeon).", "rev-vdW-DF2 relaxation of a slab in our DFT code (64 atoms): 52 s on 16 vCPUs (Intel Xeon).", "rev-vdW-DF2 single point on a slab in our DFT code, with a search for lower electronic states, 3 runs (64 to 69 atoms): 60 to 227 s each on 16 vCPUs (AMD EPYC, Intel Xeon).", "r²SCAN+rVV10 single point on a slab in our DFT code, with a search for lower electronic states, 2 runs (64 to 69 atoms): 138 to 346 s each on 16 vCPUs (AMD EPYC, Intel Xeon).", "optB88-vdW single point on a slab in our DFT code, with a search for lower electronic states, 2 runs (64 to 69 atoms): 72 to 80 s each on 16 vCPUs (Intel Xeon).", "RPBE single point on a slab in our DFT code, with a search for lower electronic states, 2 runs (64 to 69 atoms): 27 to 32 s each on 16 vCPUs (AMD EPYC, Intel Xeon).", "searches for saddles and their ends with a learned potential, and not DFT (69 atoms): 19 s on one shared H100.", "rev-vdW-DF2 force constants of an adsorbate by finite differences in our DFT code (69 atoms): 2,001 s on 16 vCPUs (Intel Xeon)."]}